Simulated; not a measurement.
{"formula": "Ba2InGa3Sn4", "space_group": "P-4m2", "property": "optical response and colour of a metal", "method": {"name": "r²SCAN", "program": "dft", "known_error": "In our tests on 21 metals, its reflectance near 633 nm missed the measured one by 4 percentage points in the median, but by 19 to 28 in copper, TiN and AuAl₂, and in an earlier test by 38 in VN."}, "notes": ["The spectrum is that of independent particles, without local fields or spin–orbit coupling. The free electrons' damping isn't calculated, but taken as 0.1 eV. The transitions between bands are smeared by 0.1 eV, and their lifetimes, which would smooth peaks and dips, are left out.", "A reflectance is a flat surface's at normal incidence, and the colour is that of its mirror reflection in daylight. They and ε are means over polarisations. The film is free-standing and has that mean ε, and the sunlight is AM1.5G. The sphere is far smaller than the wavelength, and a value for a range is a mean over photon energy.", "The lowest plasmon is taken as the first energy at which ε₁ rises through zero with an ε₂ under 2, or under 5 if that zero is sharp. The strongest peak of energy loss can lie far higher. Over 8 eV ε₁ often grazes zero, so the plasmon can be many eV wide, and another zero could have counted. Its energy hasn't been tested against measurement.", "The remaining notes are on the crystal's structure and ground state.", "r²SCAN puts grey tin, the reference for Sn, about 0.1 eV per atom too far below white tin, the metal (against the real difference in Mehl et al., arXiv:2010.07168). So a metal's formation energy can be about 0.1 eV too high for each Sn atom, as our fit to measured intermetallics also finds, with a wide scatter. That changes its energy above the hull only where elemental Sn is a competing phase."], "values": {"unscreened_plasma_energy_of_free_electrons_eV": 5.22, "least_unscreened_plasma_energy_over_polarisations_eV": 1.41, "polarisation_of_plasmon_and_onset": "across c", "lowest_plasmon_eV": 11.25, "interband_onset_eV": null, "reflectance_percent": {"450 nm": 63, "550 nm": 61, "633 nm": 58, "650 nm": 58}, "permittivity_at_633_nm": {"ε1": 3.7, "ε2": 26}, "interband_ε2": {"0.5 eV": 48, "0.75 eV": 23, "1 eV": 20, "1.25 eV": 17, "1.5 eV": 21, "2 eV": 26, "3 eV": 17, "5 eV": 4.9}, "colour_CIELAB": {"L*": 82, "a*": -1, "b*": -2, "C*": 3}, "sunlight_absorbed_by_an_opaque_piece_percent": 37, "daylight_through_a_10_nm_film_percent": 16, "width_of_hyperbolic_range_eV": 0.43, "absorption_of_a_small_sphere_in_water_um2_per_um3": {"400 to 700 nm": 11, "700 to 1350 nm": 4.6}, "mean_interband_ε2_from_800_to_2500_nm": 23}, "structure": {"cell": {"a": 5.174, "c": 10.588}, "sites": [["Ba", "2g", 0, 0.5, 0.2515], ["In", "1a", 0, 0, 0], ["Ga", "1b", 0.5, 0.5, 0], ["Ga", "2g", 0, 0.5, 0.6123], ["Sn", "1c", 0.5, 0.5, 0.5], ["Sn", "1d", 0, 0, 0.5], ["Sn", "2g", 0, 0.5, 0.8695]], "relaxed_in": "r²SCAN", "starting_structure": "a calculated one from the Alexandria database"}, "ground_state": {"method": "r²SCAN", "program": "dft", "energy_above_hull_meV_per_atom": 41, "magnetic_order": "none"}, "notes_on_the_results": {"notes": ["The free electrons' plasma energy is 5.22 eV (6.3 across c and 1.4 along c). The plasmon is given for light polarised across c, where the crystal conducts best. With the transitions between bands, the lowest plasmon lies at 11.25 eV, where that polarisation's ε₁ rises through zero and ε₂, with the free electrons' part, is 0.35.", "Up to 8 eV, the mean ε₂ of the transitions between bands has a local peak of 27 at 2.2 eV. For light polarised across c, the ε₂ of the transitions between bands is already over 1 at 0.3 eV, the lowest energy that is looked at, so no onset is given. A clear window, in which it stays under 1 just above the plasmon, is looked for only where the plasmon lies under 5 eV.", "At 633 nm, by axis, ε is −3.8 + 26i across c and 19 + 27i along c. Depending on the polarisation, it reflects 61% across c and 54% along c, a contrast of 7 points.", "The absorption of a small sphere of it in water has no strong, clear peak between 0.5 and 5 eV, but rises to 98 μm² per μm³ by 5 eV. The sphere's plasmon needs ε₁ near −3.5 and a small ε₂.", "From 0.69 eV to 1.12 eV the crystal is hyperbolic: ε₁ is negative for one polarisation and positive for another, and in both larger in size than ε₂. The loss matters least at 0.83 eV, where ε is −50 + 31i across c and 22 + 13i along c. Its lower end is set by the positive ε₁, and just beyond it ε is 17 + 17i along c. Its upper end is set by the negative ε₁, and just beyond it ε is −21 + 22i across c."]}, "run_times": {"this_property": ["r²SCAN single point with independent-particle optics (10 atoms, 216 k-points, 154 bands, k·p interpolation between the k-points): 2.4 min on 4 vCPUs (AMD EPYC)."]}}